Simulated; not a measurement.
{"formula": "Ho(SeO3)F", "space_group": "P2_1/c", "property": "band gap under pressure", "method": {"name": "r²SCAN, from cells of slightly less and more volume with the shape and atoms relaxed, at 0 K", "program": "our DFT code", "known_error": "In our tests of r²SCAN on nine mostly stiff crystals without moments, the gap's dE/d ln V was on average 1.0 eV from the measured one and its dE/dP 7 meV per GPa, though a soft crystal's error per GPa can be many times that; none of those tests used our PAW files with 4f in the core."}, "notes": ["With 4f held in the core, the band edges are those of the other electrons, and the real crystal may have a 4f level between them.", "The remaining notes are on the crystal's structure and ground state.", "Ho is calculated as trivalent, with its 4f electrons held in the core, so their moment and levels are left out. Its PAW file is pslibrary's, regenerated with an added f projector that was set by agreement with VASP.", "The gap in r²SCAN is usually too narrow, but the 4f levels that are left out, above all Pr's and Tb's, can really lie inside a wide gap, and make the real one narrower still."], "caution": "Some of these results are doubtful; see the notes after them.", "values": {"gap_slope_with_pressure_meV_per_GPa": -4.6, "gap_slope_with_log_volume_eV": 0.33, "least_direct_gap_slope_with_log_volume_eV": 0.49, "hydrostatic_bulk_modulus_GPa": 70.1}, "structure": {"cell": {"a": 6.551, "b": 6.869, "c": 7.139, "beta": 98.76}, "sites": [["Ho", "4e", 0.1386, 0.141, 0.3241], ["Se", "4e", 0.353, 0.6183, 0.2898], ["O", "4e", 0.1755, 0.0322, 0.649], ["O", "4e", 0.178, 0.6943, 0.7803], ["O", "4e", 0.4854, 0.1849, 0.3606], ["F", "4e", 0.1649, 0.1169, 0.0247]], "relaxed_in": "r²SCAN", "starting_structure": "a calculated one from the Materials Project"}, "ground_state": {"method": "r²SCAN", "program": "our DFT code", "energy_above_hull_meV_per_atom": 0, "band_gap_eV": 4.86, "magnetic_order_without_4f_moments": "none"}, "notes_on_the_results": {"notes": ["With 2% less and more volume (steps of 0.02 in ln V), and the shape and atoms relaxed, the pressure changes by +1.49 and −1.32 GPa, which is a bulk modulus of 70.1 GPa. Each 1% of volume changes a by 0.19%, b by 0.43% and c by 0.33%, and the angles too.", "The r²SCAN gap changes by −7 meV when squeezed and by +6 meV when stretched, so dE/d ln V is 0.33 eV and dE/dP is −4.6 meV per GPa.", "The least direct gap changes by −11 meV when squeezed and by +9 meV when stretched, so its dE/d ln V is 0.49 eV and its dE/dP is −7.0 meV per GPa.", "A slope of under 1 eV in the volume is within the method's error, so even its sign is unsure.", "The remaining notes are on the crystal's structure and ground state.", "Learned potentials relaxed some other structures of this formula and put them higher, and DFT didn't calculate them, so one may still be lower."]}, "run_times": {"this_property": ["Our DFT code, r²SCAN relaxation in a fixed cell, 7 runs (24 atoms, 126 k-points): from 23 s to 36 s (both of those: 6 steps) on 16 vCPUs (AMD EPYC), summing to 3.5 min.", "Our DFT code, r²SCAN single point with band energies, 3 runs (24 atoms, 36 k-points, bands at 52 k-points): 11 to 13 s each on 16 vCPUs (AMD EPYC), summing to 37 s.", "Together these used 66 vCPU-minutes."]}}